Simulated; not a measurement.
{"formula": "Gd2SbI2", "space_group": "P-3m1", "property": "Mössbauer parameters", "of": {"nucleus": "155Gd"}, "method": {"name": "r²SCAN+rVV10", "program": "dft", "known_error": "In our tests its isomer shifts missed 17 measured ones by 0.02 mm/s on average, of a range of 0.7."}, "notes": ["The parameters are for atoms at rest. Velocities are for the γ ray of 86.5 keV. The coupling is eQVzz, for the ground level's tabulated quadrupole moment Q of +1270 mb (Stone, IAEA, INDC(NDS)-0833, 2021).", "The isomer shift is against a source in SmPd₃, from the density at the nucleus by a straight line that is fitted to the measured shifts of 17 sites. Thirteen of those sites are in closely related silicides, and none is in an oxide. In our tests on three metals, Vzz was 0.4 to 1.6 times the measured one.", "Spin–orbit coupling is left out, which can move the gradients at and beside Gd, Sb and I. In our tests it moved some heavy elements' by next to nothing, and Bi's in Bi₂Se₃ by over half.", "The gradients are those of the magnetic state, whose order, uneven filling of the orbitals or slight distortion can give a site a gradient or an asymmetry that the structure's symmetry forbids.", "The remaining notes are on the crystal's structure and ground state.", "Without a U, r²SCAN+rVV10 can turn an insulating oxide or halide with moments into a metal."], "caution": "The crystal's structure or ground state is in some doubt; see the notes after the results.", "structure": {"cell": {"a": 4.344, "c": 10.757}, "sites": [["Gd", "2d", "1/3", "2/3", 0.1597], ["Sb", "1a", 0, 0, 0], ["I", "2d", "1/3", "2/3", 0.659]], "relaxed_in": "r²SCAN+rVV10", "starting_structure": "a calculated one from the Alexandria database"}, "values": {"sites": {"Gd": {"isomer_shift_mm_per_s": 0.62, "quadrupole_coupling_mm_per_s": -0.19, "Vzz_1e21_V_per_m2": -0.43, "asymmetry": 0, "Vzz_axis": "along c"}}}, "ground_state": {"method": "r²SCAN+rVV10", "program": "dft", "energy_above_hull_meV_per_atom": 0, "magnetic_order": "antiferromagnetic"}, "notes_on_the_results": {"notes": ["No hyperfine field is given, since in our tests at Eu and Gd its contact part was 3 to 8 times the whole measured field.", "The remaining notes are on the crystal's structure and ground state.", "r²SCAN+rVV10 can choose the wrong magnetic order in a metal."]}, "run_times": {"this_property": ["r²SCAN+rVV10 single point with electric field gradients, 2 runs (5 atoms, spin-polarised): 2.2 min (1,125 k-points) and 4.7 min (2,888 k-points) on 16 vCPUs (Intel Xeon)."]}}